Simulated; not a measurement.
{"formula": "Ca2MgP2", "space_group": "Cmc2_1", "property": "refractive index and optical absorption", "method": {"name": "r²SCAN by independent particles, moved to HSE06's gap, without excitons, local fields, phonons or spin–orbit coupling", "program": "dft", "known_error": "In our tests on 54 crystals with direct gaps over 1.2 eV, it missed the refractive index measured below the gap by 3% on average, while Abbe numbers were about a quarter too high, and absorption near the edge was often only half the measured."}, "notes": ["The onsets share the error of HSE06's gap. In our tests on 150 semiconductors to which it gave 1 to 4 eV, HSE06 missed the measured gap by 0.3 eV on average, and was up to about 1 eV too narrow in ionic ones.", "Coordinates of k are in the reciprocal axes of the conventional cell.", "The remaining notes are on the crystal's structure and ground state.", "The gap in r²SCAN is typically 20 to 30% too narrow, by our tests."], "structure": {"cell": {"a": 4.175, "b": 15.83, "c": 7.132}, "sites": [["Ca", "4a", 0, 0.0371, 0], ["Ca", "4a", 0, 0.2021, 0.3394], ["Mg", "4a", 0, 0.4029, 0.1541], ["P", "4a", 0, 0.1757, 0.7454], ["P", "4a", 0, 0.44, 0.7952]], "relaxed_in": "r²SCAN", "starting_structure": "a calculated one, made by putting other elements into a structure from the Materials Project or the Crystallography Open Database and relaxing it with the learned potential PET-OMat"}, "values": {"refractive_index_at_long_wavelengths": 2.66, "electronic_permittivity": 7.06, "refractive_index_at_589_nm": 2.97, "refractive_index_at_589_nm_by_polarisation": {"along a": 2.98, "along b": 2.97, "along c": 2.96}, "birefringence_at_long_wavelengths": 0.014, "birefringence_at_589_nm": 0.023, "abbe_number": null, "onset_of_direct_absorption_at_1_per_μm_eV": 2.42, "onset_above_band_gap_eV": 0.29, "onset_of_direct_absorption_at_10_per_μm_eV": 3.02, "direct_absorption_at_589_nm_per_μm": 0, "efficiency_of_an_ideal_solar_cell_0.5_μm_thick_by_direct_absorption_percent": 11.4}, "ground_state": {"method": "r²SCAN", "program": "dft", "energy_above_hull_meV_per_atom": 0, "magnetic_order": "none"}, "notes_on_the_results": {"notes": ["Every transition is moved up by 0.39 eV, which makes the least direct gap 2.39 eV, as in HSE06. The band gap in HSE06 is 2.13 eV, and without phonons nothing is absorbed between the two.", "The transition across r²SCAN's least direct gap, at a point near k = (0.02, 1, 0), is weak: its Kane energy 2|p|²/m is 0.32 eV, as a mean over polarisations (0.58 along a, 0.00 along b and 0.38 along c). The first transition at that point whose mean Kane energy is 1 eV or more lies 0.65 eV higher.", "Some polarisation reaches 1 per μm at 2.40 eV, and at 2.56 eV all of them do, a spread of 0.16 eV. By axis, it is first reached at 2.40 eV along a, 2.56 eV along b and 2.47 eV along c.", "Up to 9 eV, the mean ε₂, smoothed, has a peak of 13 at 4.4 eV.", "The mean index rises by 0.3294 from 656 to 486 nm, for an Abbe number of 6.0, which doesn't count, since the crystal absorbs at or near those wavelengths.", "Sunlight (AM1.5G) offers 11.9 mA/cm² above the band gap of 2.13 eV, of which a film 500 nm thick on a mirror, with no reflection at its front, absorbs 6.8 by direct transitions. With only the radiative loss of a perfect absorber with that gap, a film's efficiency would be 11.4%."]}, "run_times": {"this_property": ["HSE06 single point with band energies (10 atoms, 48 k-points, bands at 3 k-points): 25 s on 16 vCPUs (AMD EPYC).", "r²SCAN single point with independent-particle optics, 2 runs (10 atoms, 80 k-points): 17 s (1 k-point for the optics, 38 empty bands) and 2.1 min (64 empty bands) on 4 vCPUs (AMD EPYC).", "Together these used 16 vCPU-minutes."]}}